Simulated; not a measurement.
{"formula": "Cu2GeS3", "space_group": "Cc", "property": "point defect", "of": {"defect": "S vacancy", "site": ["S", "4a", 0.384, 0.4155, 0.1243]}, "method": {"name": "r²SCAN supercell at one k-point, searched from several starting structures in PBEsol, corrected for its size, and set against HSE06's band edges", "program": "VASP 6.6.1, with our DFT code for the band edges and the permittivity, and pydefect 0.10.1 for the correction", "known_error": "Seven anion vacancies' levels were 0.6 eV from measured ones on average; formation energies were 0.5 eV off for Schottky and Frenkel pairs, nearly all in halides, and a like calculation of neutral oxygen vacancies was 0.8 eV off."}, "notes": ["The remaining notes are on the crystal's structure and ground state.", "r²SCAN puts Cu's and Ag's filled d levels too high, so such a compound's gap is typically 0.6 to 1.1 eV too narrow, and can close."], "caution": "Some of these results are doubtful; see the notes after them.", "values": {"host_band_gap_eV": 1.19, "stable_charges": [0], "further_charges_may_be_stable": true, "transition_levels": [], "formation_energy_with_fermi_level_at_valence_band_top_eV": {"0": 1.2}, "formation_energy_with_fermi_level_in_mid_gap_eV": 1.2, "growth_for_these_energies": {"favours_the_defect": "most", "chemical_potentials_from_elements_at_0_K_eV": {"S": -0.6}, "in_equilibrium_with": ["the phases into which the crystal would decompose, in its place", "elemental Ge", "solid Cu₅Ge₂S₇ (structure by analogy)"]}}, "structure": {"cell": {"a": 6.423, "b": 11.211, "c": 6.443, "beta": 109.05}, "sites": [["Cu", "4a", 0, 0.0848, 0], ["Cu", "4a", 0.0043, 0.2521, 0.4993], ["Ge", "4a", 0.02, 0.4126, 0.0186], ["S", "4a", 0.3796, 0.0824, 0.1328], ["S", "4a", 0.3807, 0.2471, 0.6259], ["S", "4a", 0.384, 0.4155, 0.1243]], "relaxed_in": "r²SCAN", "starting_structure": "a calculated one from the Materials Project"}, "ground_state": {"method": "r²SCAN", "program": "our DFT code", "energy_above_hull_meV_per_atom": 9, "magnetic_order": "none"}, "notes_on_the_results": {"notes": ["Charges from +2 to 0 were calculated, in a supercell of 48 atoms whose images lie 9.8 Å apart. There, at one mean-value k-point, away from Γ, VASP relaxed eight defect structures with PBEsol, and then, with r²SCAN, the best at each charge that the defect held. A relaxation stops, often at its first step in the second functional, once it is predicted to gain under 4 meV more in the first or 8 meV in the second, and that gain is counted. One that runs out of steps may have up to 50 meV left. The size correction (after Kumagai and Oba) uses a static permittivity of 10.9 to 13.5 by axis, from our DFT code's perturbation theory with r²SCAN. That functional gives this crystal a direct gap of only 0.43 eV, so the permittivity is a rough one, from a coarse k-mesh that avoids the points of high symmetry. Of three sites it is on the one that is lowest at a charge of +2, by 0.04 and 0.12 eV in PBEsol. Its other charges were started only there, and on another site its levels may differ.", "Aligned by the mean electrostatic potential, HSE06's valence-band top lies 0.62 eV below r²SCAN's, and its conduction-band bottom 0.12 eV above r²SCAN's, whose gap is 0.45 eV with the supercell's settings. Unless it is said below, a deep level stays put while those edges move, so its depth changes by that edge's shift.", "The defect seems to be neutral at every Fermi level, with no level in the gap.", "At a charge of 0, its nearest Ge (at first 2.21 Å away) moves about 0.45 Å inwards, and its 3 nearest Cu (at first 2.28 Å away) move about 0.5 Å outwards.", "These energies put the crystal 9 meV per atom above its competing phases of other formulas, which is within the functional's error, so it is taken as level with them, which narrows the chemical potentials' range or fixes them.", "No run was made at a negative charge, since the search stops where PBEsol shows no level of the defect's own for more electrons, so such a state isn't ruled out.", "A separate search, for the crystal's doping limits, found this defect lower, with a formation energy at the valence-band top of 3.28 eV at a charge of −2, though perhaps on another site. So a stable charge or a level may be missing or wrong here."]}, "run_times": {"this_property": ["Our DFT code, r²SCAN single point (12 atoms, 36 k-points): 11 s on 4 vCPUs (AMD EPYC).", "Our DFT code, HSE06 single point with band energies (12 atoms, 80 k-points, bands at 3 k-points): 2.4 min on 16 vCPUs (AMD EPYC).", "Our DFT code, r²SCAN single point with band energies (12 atoms, 100 k-points, bands at 4 k-points): 19 s on 4 vCPUs (AMD EPYC).", "Our DFT code, r²SCAN DFPT permittivity and Born charges with their ground state (12 atoms, 36 k-points): 2.9 min on 16 vCPUs (AMD EPYC).", "Our DFT code, r²SCAN DFPT Γ-point phonons with their ground state (12 atoms, 36 k-points): 16 min on 16 vCPUs (AMD EPYC).", "pydefect, finite-size charge corrections, 5 runs: 2 to 3 s each on 4 vCPUs (AMD EPYC), summing to 11 s.", "Its runs, timed or not, include those on the perfect crystal, and any on an element, but not those behind its hull of competing phases."]}}